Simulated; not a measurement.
{"formula": "Ba5Ga6H2", "space_group": "P-3c1", "property": "Bader charges", "method": {"name": "r²SCAN, with Bader's analysis of the density", "program": "our DFT code", "known_error": "In our tests on over 100 crystals, our DFT code's and VASP's mean charges of an element differed by 0.01 e in the median, and by about 0.3 e at most, in perchlorates, where our DFT code's match a calculation with all the electrons."}, "notes": ["A Bader charge is not an oxidation state: in a salt it's usually smaller, and in an alloy it also counts how the atoms share the space.", "Our own script averages the atoms' charges, and gives any maximum of the density on a bond between two like atoms of a non-metal or metalloid to those atoms."], "values": {"mean_charges_e": {"Ba": 1.24, "Ga": -0.79, "H": -0.75}, "mean_basin_volumes_Å3": {"Ba": 31.5, "Ga": 32.5, "H": 13.3}}, "structure": {"cell": {"a": 7.78, "c": 14.472}, "sites": [["Ba", "4d", "1/3", "2/3", 0.018], ["Ba", "6f", 0.3528, 0, 0.25], ["Ga", "12g", 0.0167, 0.2066, 0.9237], ["H", "4d", "1/3", "2/3", 0.2034]], "relaxed_in": "r²SCAN", "starting_structure": "a calculated one from the Materials Project"}, "ground_state": {"method": "r²SCAN", "program": "our DFT code", "energy_above_hull_meV_per_atom": 0, "magnetic_order": "none"}, "notes_on_the_results": {"notes": ["The remaining notes are on the crystal's structure and ground state.", "The crystal's relaxation began in space group P3c1 with 26 atoms in the primitive cell, and ended within 0.03 Å of the higher symmetry of space group P-3c1.", "At its size, the gap in r²SCAN is typically 20 to 40% too narrow, by our tests, and can be under half the real one."]}, "run_times": {"this_property": ["Our DFT code, r²SCAN single point with Bader charges (26 atoms, 75 k-points): 15 s on 16 vCPUs (AMD EPYC)."]}}